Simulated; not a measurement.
{"material": "amorphous SiO₂/largely crystalline HfO₂ with an oxide layer of 75% Sc and 25% Ta", "family": "dipole layers between amorphous silica and largely crystalline hafnia", "design": {"dopant": "Ta", "codopant": "Sc", "share": 75}, "added_cations_1e14_per_cm2": {"Sc": 5.44, "Ta": 1.81}, "method": "Learned potentials made this structure. NEP89 quenched the two films, and PET-MAD relaxed them, and then, with every mass set to 25 u, melted the middle of the stack at 5000 K, held it at 3200 K for 4.5 ps, cooled it to 1400 K in 9 ps and then to 100 K, and relaxed it. r²SCAN at 500 eV (PAW, Γ point, dipole correction) then relaxed it for up to 12 steps, towards 0.12 eV/Å. Atoms tagged 0 stayed where the potentials put them, and those tagged 2 moved as one body. The undoped stacks' and crystalline oxides' values were calculated beforehand in the DFT code, with the same PAW files. A threshold shift is the vacuum step of a blank, which is the same stack with a layer of HfO₂, less this stack's.", "check_against_measurements": "This method missed its check: for six elements, differences between mean shifts were 0.32 V off, where 0.25 was allowed and predicting no change gives 0.44. That supports a large change's direction, and not its size. The other quantities are unchecked. Measured with Sc alone, in other stacks: −0.05 V for a whole film of its oxide, with fixed charge taken out (Adachi et al., ECS Transactions 11(4), 157, 2007).", "limits": "There is no silicon channel, gate metal or fixed charge, and the layer was put at the interface by hand. The potentials have no explicit long-range electrostatics. PET-MAD's energies favour large dipoles more than r²SCAN's do, so it probably exaggerates differences between layers. The slab's free faces can set its gap. The melt's height is fixed by an assumed volume for each oxide, which the added thickness mostly repeats.", "note": "This is one small glass. Its step scatters from glass to glass by 0.6 to 1.2 V, depending on the layer, so only the mean of many is a prediction. A state's shares are as the DFT code divides it among the atoms, and another division would give other shares.", "zero_of_the_shifts": "The blank only adds HfO₂ to HfO₂, which should shift nothing, yet its vacuum step lies 0.26 ± 0.05 V from that of the stack with no layer, for an unknown cause. So the zero of these shifts is unsure by about that much, and those from the blank were mostly more negative than the measured ones. This layer's mean shift is negative from the blank and positive from the stack with no layer, so the calculation doesn't show which way it moves a threshold.", "threshold_shift_of_all_cells_V": {"mean": -0.131, "standard_error": 0.081, "cells": 126, "mean_from_the_stack_with_no_layer": 0.129}, "r2SCAN": {"vacuum_step_hafnia_less_silica_eV": -1.956, "slab_gap_eV": 2.136, "highest_filled_state_shares": {"O": 0.96, "Si": 0.04, "Hf": 0.0, "Sc": 0.0, "Ta": 0.0}, "lowest_empty_state_shares": {"O": 0.38, "Si": 0.0, "Hf": 0.09, "Sc": 0.08, "Ta": 0.45}, "threshold_shift_V": 0.463, "largest_force_left_eV_per_angstrom": 0.083, "dopants": {"Sc": {"effective_coordination_number": 4.89, "oxygen_bond_angstrom": 2.089, "share_of_its_oxygens_on_Si": 0.46, "share_of_its_oxygens_on_Hf": 0.57}, "Ta": {"effective_coordination_number": 5.22, "oxygen_bond_angstrom": 1.95, "share_of_its_oxygens_on_Si": 0.0, "share_of_its_oxygens_on_Hf": 0.8}}, "Si_O_Si_bridges": 41, "oxygens_on_one_Si": 15, "O_O_bonds": 0}, "HSE06_on_that_structure": {"vacuum_step_hafnia_less_silica_eV": -2.102, "slab_gap_eV": 3.313}, "structure_from_the_learned_potentials": {"cell_angstrom": [10.5, 10.5, 29.0], "elements": "O Si Si O O Si Si O O Si O O Si O O O O O Si O O O O O O O O O Si O O Si O O O Si Si O O O Si O O O Si O O Si O O Si Si Si O Si O O O O Si O O Si Si Si O Si Si O O O O Hf Hf O Hf Hf O O O Hf Hf O O O O O O O O O O Hf O O O Hf Hf Hf O O O O O O Hf O Hf O O O O O O O O O Hf Hf Hf O O O Hf O O O Hf O O Hf Hf Hf O O Hf O O Hf O O Hf O Hf O Sc O O O Sc Ta Sc O Ta O Sc O O O Sc O Sc O O O O", "tags": "1000101111101001001100001010101011101111000010000101110001101010001001101211121122121222121222211212211122211212112222212111111212112122221111221111111111111111111111", "positions_angstrom": [[10.183, 0.084, 9.936], [2.773, 7.508, 6.139], [5.548, 6.995, 6.943], [3.584, 1.217, 7.884], [5.576, 3.623, 10.808], [3.217, 6.475, 8.65], [9.077, 5.47, 10.341], [5.465, 5.611, 17.517], [2.312, 0.175, 10.075], [5.167, 10.401, 17.109], [7.636, 2.538, 9.407], [2.497, 7.604, 7.739], [1.717, 9.475, 10.986], [8.548, 8.969, 5.981], [0.393, 4.509, 6.718], [3.13, 8.851, 11.637], [6.854, 7.806, 7.455], [10.115, 5.268, 9.081], [3.509, 1.075, 9.518], [4.84, 6.775, 12.335], [9.142, 8.653, 8.552], [6.147, 5.694, 6.182], [2.276, 0.732, 5.752], [8.913, 0.657, 7.519], [3.421, 4.303, 12.309], [10.33, 0.14, 5.374], [0.892, 9.737, 12.354], [8.212, 4.478, 7.425], [0.077, 9.598, 13.717], [4.796, 1.503, 5.602], [9.65, 4.558, 11.568], [2.027, 4.667, 6.672], [3.29, 6.735, 10.232], [9.109, 10.413, 13.528], [4.891, 0.375, 10.007], [0.05, 9.358, 8.972], [6.517, 3.742, 9.51], [4.249, 0.439, 18.367], [5.613, 8.402, 10.597], [10.168, 8.133, 14.241], [6.69, 4.342, 6.882], [7.545, 0.778, 5.258], [4.416, 7.71, 5.987], [2.776, 3.269, 6.262], [6.143, 10.014, 10.459], [5.593, 3.934, 8.025], [2.401, 5.958, 5.704], [9.656, 5.201, 7.534], [9.346, 6.672, 6.923], [6.723, 10.406, 11.917], [8.824, 0.057, 5.986], [4.238, 3.088, 11.622], [4.15, 7.714, 11.197], [1.012, 8.416, 9.959], [1.202, 10.078, 6.079], [2.55, 5.073, 8.16], [4.798, 6.534, 8.304], [8.731, 6.95, 10.879], [4.701, 2.14, 12.879], [6.364, 1.635, 6.015], [7.456, 5.059, 9.962], [6.475, 1.238, 7.597], [8.968, 4.388, 13.04], [3.366, 1.736, 6.369], [7.773, 1.135, 8.581], [0.888, 9.844, 7.67], [7.53, 9.947, 13.224], [8.456, 7.984, 7.247], [6.737, 3.186, 5.77], [7.416, 8.31, 13.213], [7.364, 10.334, 9.488], [1.851, 8.677, 5.486], [4.873, 1.845, 19.838], [4.543, 2.205, 23.316], [1.094, 0.174, 18.054], [0.102, 1.903, 17.708], [9.375, 4.876, 16.334], [2.792, 1.057, 23.74], [4.686, 3.038, 16.241], [6.556, 0.657, 17.158], [2.79, 10.122, 22.213], [6.295, 10.121, 22.211], [9.079, 0.727, 16.978], [4.542, 3.458, 21.734], [5.29, 8.806, 17.448], [6.295, 8.748, 23.681], [9.793, 8.747, 23.692], [8.054, 8.71, 21.73], [3.172, 7.468, 19.494], [2.79, 6.309, 23.741], [5.508, 5.287, 14.763], [4.543, 0.733, 21.925], [9.79, 4.867, 22.217], [8.042, 5.986, 21.921], [6.294, 1.056, 23.739], [2.18, 8.516, 17.04], [7.964, 3.973, 19.515], [4.542, 7.456, 23.313], [1.041, 5.484, 19.224], [1.034, 8.71, 21.73], [8.045, 3.46, 21.732], [2.706, 7.028, 14.425], [8.864, 2.861, 13.438], [5.757, 7.326, 19.515], [1.042, 0.737, 21.924], [2.789, 4.869, 22.219], [4.541, 5.983, 21.926], [7.941, 0.533, 18.668], [6.173, 4.739, 20.124], [6.294, 3.498, 23.687], [9.181, 2.193, 19.115], [8.044, 0.736, 21.921], [7.751, 4.106, 17.426], [0.891, 10.385, 14.893], [1.041, 3.458, 21.737], [2.788, 8.749, 23.681], [6.292, 6.308, 23.74], [8.044, 2.203, 23.315], [6.292, 4.87, 22.216], [4.378, 5.744, 19.362], [4.543, 8.708, 21.73], [6.706, 2.214, 19.404], [0.3, 5.903, 17.141], [6.788, 7.251, 17.704], [2.816, 5.546, 17.826], [6.13, 10.299, 20.078], [9.807, 4.765, 20.051], [8.044, 7.456, 23.312], [6.984, 2.893, 15.197], [9.788, 3.495, 23.691], [8.802, 7.918, 19.885], [2.18, 10.35, 16.359], [1.039, 7.456, 23.314], [2.708, 4.957, 20.213], [9.789, 6.304, 23.742], [9.793, 10.118, 22.215], [9.792, 1.052, 23.742], [1.04, 5.984, 21.926], [4.494, 8.956, 19.56], [8.095, 6.293, 18.868], [2.855, 10.052, 20.183], [3.775, 5.562, 13.785], [2.792, 3.498, 23.692], [1.041, 2.203, 23.319], [2.08, 1.982, 16.556], [1.219, 9.137, 19.46], [9.679, 9.834, 19.996], [6.888, 0.321, 14.432], [4.241, 0.179, 15.779], [5.368, 1.64, 14.608], [2.873, 3.616, 17.112], [2.03, 6.702, 16.224], [3.396, 2.441, 10.389], [6.108, 4.273, 16.186], [0.17, 7.371, 19.451], [8.599, 7.001, 14.226], [9.913, 2.983, 16.088], [7.698, 5.488, 12.979], [4.029, 3.259, 18.712], [8.628, 1.644, 15.014], [9.708, 5.201, 14.341], [6.944, 6.836, 11.652], [1.18, 3.616, 18.249], [7.841, 6.396, 16.03], [7.922, 8.857, 18.352], [2.743, 4.633, 15.488]]}, "structure_after_r2SCAN": {"cell_angstrom": [10.5, 10.5, 29.0], "elements": "O Si Si O O Si Si O O Si O O Si O O O O O Si O O O O O O O O O Si O O Si O O O Si Si O O O Si O O O Si O O Si O O Si Si Si O Si O O O O Si O O Si Si Si O Si Si O O O O Hf Hf O Hf Hf O O O Hf Hf O O O O O O O O O O Hf O O O Hf Hf Hf O O O O O O Hf O Hf O O O O O O O O O Hf Hf Hf O O O Hf O O O Hf O O Hf Hf Hf O O Hf O O Hf O O Hf O Hf O Sc O O O Sc Ta Sc O Ta O Sc O O O Sc O Sc O O O O", "tags": "1000101111101001001100001010101011101111000010000101110001101010001001101211121122121222121222211212211122211212112222212111111212112122221111221111111111111111111111", "positions_angstrom": [[10.434, -0.069, 10.159], [2.773, 7.508, 6.139], [5.548, 6.995, 6.943], [3.584, 1.217, 7.884], [5.558, 3.715, 10.789], [3.217, 6.475, 8.65], [9.056, 5.497, 10.312], [5.262, 5.561, 17.308], [2.337, 0.272, 10.08], [4.969, 10.329, 16.85], [7.634, 2.542, 9.408], [2.497, 7.604, 7.739], [1.45, 9.642, 10.884], [8.548, 8.969, 5.981], [0.393, 4.509, 6.718], [2.983, 8.962, 11.561], [6.854, 7.806, 7.455], [10.115, 5.268, 9.081], [3.5, 1.148, 9.504], [4.735, 6.919, 12.309], [9.142, 8.653, 8.552], [6.147, 5.694, 6.182], [2.276, 0.732, 5.752], [8.913, 0.657, 7.519], [3.344, 4.408, 12.192], [10.33, 0.14, 5.374], [0.836, 9.699, 12.41], [8.212, 4.478, 7.425], [-0.046, 9.558, 13.704], [4.796, 1.503, 5.602], [9.596, 4.551, 11.517], [2.027, 4.667, 6.672], [3.288, 6.752, 10.222], [8.974, 10.348, 13.484], [4.927, 0.535, 9.988], [0.05, 9.358, 8.972], [6.505, 3.752, 9.492], [3.969, 0.342, 18.065], [5.525, 8.49, 10.537], [10.071, 8.079, 14.227], [6.69, 4.342, 6.882], [7.545, 0.778, 5.258], [4.416, 7.71, 5.987], [2.776, 3.269, 6.262], [6.101, 10.073, 10.422], [5.593, 3.934, 8.025], [2.401, 5.958, 5.704], [9.656, 5.201, 7.534], [9.346, 6.672, 6.923], [6.659, 10.468, 11.882], [8.824, 0.057, 5.986], [4.16, 3.194, 11.511], [4.019, 7.859, 11.162], [1.045, 8.373, 9.87], [1.202, 10.078, 6.079], [2.55, 5.073, 8.16], [4.798, 6.534, 8.304], [8.669, 6.959, 10.877], [4.554, 2.175, 12.721], [6.364, 1.635, 6.015], [7.437, 5.088, 9.902], [6.475, 1.238, 7.597], [8.814, 4.342, 12.926], [3.366, 1.736, 6.369], [7.773, 1.135, 8.581], [0.888, 9.844, 7.67], [7.404, 9.897, 13.17], [8.456, 7.984, 7.247], [6.737, 3.186, 5.77], [7.284, 8.273, 13.094], [7.387, 10.346, 9.497], [1.851, 8.677, 5.486], [4.618, 1.752, 19.568], [4.314, 2.174, 23.075], [0.908, 0.263, 17.95], [-0.127, 1.926, 17.538], [9.18, 4.885, 16.196], [2.563, 1.026, 23.499], [4.448, 3.022, 15.988], [6.32, 0.627, 17.003], [2.561, 10.092, 21.971], [6.066, 10.09, 21.97], [8.867, 0.709, 16.827], [4.314, 3.427, 21.493], [5.075, 8.733, 17.17], [6.066, 8.717, 23.44], [9.564, 8.716, 23.451], [7.825, 8.679, 21.488], [2.934, 7.408, 19.332], [2.562, 6.278, 23.5], [5.345, 5.29, 14.589], [4.314, 0.702, 21.684], [9.561, 4.836, 21.976], [7.813, 5.955, 21.68], [6.065, 1.025, 23.498], [1.906, 8.575, 17.075], [7.738, 3.941, 19.299], [4.313, 7.425, 23.072], [0.835, 5.488, 19.034], [0.806, 8.679, 21.488], [7.816, 3.429, 21.491], [2.655, 7.184, 14.42], [8.677, 2.813, 13.29], [5.526, 7.296, 19.273], [0.813, 0.706, 21.682], [2.56, 4.838, 21.978], [4.312, 5.952, 21.685], [7.731, 0.496, 18.488], [5.953, 4.717, 19.895], [6.065, 3.467, 23.446], [8.951, 2.185, 18.94], [7.816, 0.706, 21.679], [7.527, 4.067, 17.227], [0.678, 10.383, 14.91], [0.812, 3.427, 21.496], [2.559, 8.718, 23.439], [6.064, 6.277, 23.498], [7.816, 2.172, 23.073], [6.064, 4.839, 21.975], [4.177, 5.697, 19.146], [4.315, 8.677, 21.488], [6.451, 2.181, 19.206], [0.097, 5.936, 16.983], [6.568, 7.208, 17.456], [2.617, 5.55, 17.621], [5.852, 10.272, 19.832], [9.586, 4.754, 19.82], [7.815, 7.425, 23.071], [6.775, 2.835, 15.009], [9.559, 3.464, 23.449], [8.571, 7.886, 19.644], [2.034, 10.4, 16.294], [0.81, 7.426, 23.072], [2.502, 4.891, 19.982], [9.56, 6.273, 23.5], [9.564, 10.087, 21.973], [9.563, 1.022, 23.5], [0.811, 5.953, 21.684], [4.245, 8.891, 19.302], [7.873, 6.264, 18.632], [2.645, 10.037, 19.948], [3.642, 5.696, 13.652], [2.563, 3.467, 23.451], [0.813, 2.172, 23.078], [1.851, 1.997, 16.348], [1.012, 9.113, 19.174], [9.413, 9.826, 19.755], [6.733, 0.244, 14.375], [4.05, 0.132, 15.53], [5.188, 1.584, 14.412], [2.65, 3.637, 16.859], [1.816, 6.782, 16.102], [3.362, 2.584, 10.246], [5.902, 4.214, 15.979], [-0.068, 7.363, 19.238], [8.486, 6.969, 14.05], [9.681, 2.984, 15.922], [7.545, 5.434, 12.833], [3.806, 3.193, 18.45], [8.451, 1.611, 14.866], [9.548, 5.154, 14.22], [6.806, 6.785, 11.487], [0.944, 3.66, 18.001], [7.678, 6.386, 15.833], [7.673, 8.824, 18.134], [2.528, 4.667, 15.26]]}, "run_times": ["melt and quench of 2 cells with the learned potential PET-MAD, 64 runs (166 atoms): 2,144 to 5,477 s each on 4 vCPUs (AMD EPYC, Intel Xeon).", "r²SCAN relaxation, 127 runs (166 atoms): 121 to 1,001 s each on 16 vCPUs (AMD EPYC, Intel Xeon).", "HSE06 single point, 4 runs (166 atoms): 422 to 528 s each on 16 vCPUs (AMD EPYC)."]}